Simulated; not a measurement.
{"formula": "GeSi", "space_group": "F-43m", "property": "point defect", "of": {"defect": "Ta on Ge's site"}, "method": {"name": "DD-RSH-CAM supercell at one k-point, with the atoms relaxed from where r²SCAN left them after a search in PBEsol, and corrected for its size, with r²SCAN's changes of energy in a larger supercell of 128 atoms", "program": "VASP 6.6.1, with our DFT code for the band gap and the permittivities, our DFT code for the step to the valence-band top, and pydefect 0.10.1 for the correction", "known_error": "Only four levels of V to Ni in semiconductors were checked, which were 0.5 eV from measured ones on average and up to 1.2; those tests had no larger supercell, no relaxation in the hybrid and no 4d or 5d guest. This method failed a later check on impurities of many sorts, though it would have passed without the cases in Ge. It missed 6 of 24 measured levels, and we allowed at most a fifth. With each missed one put at a band edge, it was off by 19% of the gap on average, and a guess of mid-gap by 28%. That leaves out 82 more, which it hadn't settled or hadn't been run for. Of the 17 in hosts other than Ge it missed 3, and was off by 14%, against that guess's 25%. Any check of this hybrid's levels against measurement, here or in the notes, used r²SCAN's step from the supercell's highest filled level to the valence-band top. None was repeated with the hybrid's own step, which is used here. That step is calculated in our DFT code, and is taken to be the same in VASP."}, "notes": ["Where Ta has a partly filled d or f shell, its levels are less sure, since its starting structures and spins come from semilocal functionals, and a hybrid too can misplace such a shell.", "Each charge's spin was chosen at a k-point that splits degenerate levels, and in PBEsol unless another came close there, so a higher one may be the true one. Only the nearest neighbours are listed, so longer bonds may be left out.", "Spin–orbit coupling is left out, though it is strong in the 5d shell of Ta, so any level or spin that involves that shell is less sure."], "caution": "Some of these results are doubtful; see the notes after them.", "structure": {"cell": {"a": 5.545}, "sites": [["Ge", "4a", 0, 0, 0], ["Si", "4c", 0.25, 0.25, 0.25]], "relaxed_in": "r²SCAN", "starting_structure": "a calculated one from the Materials Project"}, "values": {"host_band_gap_eV": 1.01, "stable_charges": [1, 0, -1], "transition_levels": [{"charges": "+1/0", "above_valence_band_eV": 0.16, "below_conduction_band_eV": 0.85}, {"charges": "0/-1", "above_valence_band_eV": 0.52, "below_conduction_band_eV": 0.49}], "capture_of_a_carrier": {"charge_before": -1, "captures": "hole", "zero_phonon_line_eV": 0.52, "relaxation_energy_eV": 0.12, "mean_phonon_energy_meV": 35, "huang_rhys_factor": null, "classical_barrier_to_nonradiative_capture_eV": null, "emission_peak_if_radiative_eV": 0.4, "emission_width_at_300_K_eV": 0.19}}, "ground_state": {"method": "r²SCAN", "program": "our DFT code", "energy_above_hull_meV_per_atom": 13, "magnetic_order": "none"}, "notes_on_the_results": {"notes": ["Charges from +1 to −3 were calculated, in a supercell of 54 atoms whose images lie 11.8 Å apart. There, at one mean-value k-point, away from Γ, VASP relaxed 20 defect structures with PBEsol, and then, with r²SCAN, the best at each charge that the defect held. A relaxation stops, often at its first step in the second functional, once it is predicted to gain under 4 meV more in the first or 8 meV in the second, and that gain is counted. One that runs out of steps may have up to 50 meV left. The size correction (after Kumagai and Oba) uses a static permittivity of 13.0.", "VASP then relaxed the perfect cell and five of the defect's structures in DD-RSH-CAM, on the same lattice. The perfect cell's atoms hardly moved. The valence-band top is the perfect cell's highest level, moved by DD-RSH-CAM's own step from its k-point to the true top, and the gap of 1.0 eV is DD-RSH-CAM's by our DFT code. The step from the perfect cell's highest filled level to the valence-band top is 0.23 eV, by two DD-RSH-CAM runs in our DFT code on r²SCAN's structures: the perfect supercell at its one k-point, and the crystal's own cell on a k-mesh. Having only one k-point shifts that level, usually downwards through the exact exchange, and counting the step from it cancels that error. DD-RSH-CAM's share of exact exchange falls from 100% at short range to 8% at long range, which is the inverse of the crystal's electronic permittivity, and is half way between at 0.4 Å.", "With r²SCAN, VASP also relaxed the states that are stable or nearly so in a larger supercell, of 128 atoms whose images lie 15.7 Å apart, and corrected them likewise. That changed their energies by +0.11 eV at +1, +0.06 eV at 0 and −0.05 eV at −1. DD-RSH-CAM wasn't run in that cell, and its energies at those charges are given the same changes. A still larger cell might move a level by up to as much again, either way.", "As the Fermi level rises through the gap, the defect's charge goes from +1 to 0, then −1. (+1/0) lies 0.16 eV above the valence-band top and 0.85 eV below the conduction-band bottom. (0/−1) lies 0.52 eV above the valence-band top and 0.49 eV below the conduction-band bottom.", "Counting from the valence-band top, the study from r²SCAN's energies, in HSE06's gap of 1.1 eV, has (+1/0) at 0.19 eV; (0/−1) at 0.55 eV. That puts (+1/0) 0.91 eV and (0/−1) 0.55 eV below HSE06's conduction-band bottom.", "At a charge of +1, it has 4 Si at 2.46 to 2.72 Å, where Ge had 4 Si at 2.40 Å, and lies 0.8 Å off the site. At a charge of 0, with one unpaired electron and 80% of the atoms' spin on one Ta, it has 4 Si at 2.47 to 2.53 Å, where Ge had 4 Si at 2.40 Å. At a charge of −1, with two unpaired electrons and 79% of the atoms' spin on one Ta, it has 4 Si at 2.45 to 2.48 Å, where Ge had 4 Si at 2.40 Å.", "The defect's own relaxation in DD-RSH-CAM gained 0.02 eV at +1, 0.01 eV at 0, 0.00 eV at −1, 0.01 eV at −2 and 0.00 eV at −3.", "At a charge of −1 the defect can capture a hole from the valence-band top, which frees 0.52 eV. The atoms then move, by 1.8 amu^½ Å in mass-weighted distance, and give 0.12 eV to phonons, so the emission peaks at 0.40 eV. By the forces that set off that motion, the phonons' mean energy is 35 meV. That makes the band 0.15 eV wide at half its height in the cold, and 0.19 eV at 300 K. The classical barrier to capture and the Huang–Rhys factor are too sensitive to the small forces that were left on the initial structure to be given. Any error in DD-RSH-CAM's gap passes into these energies. Stiff modes rule the phonons' mean energy, so a Huang–Rhys factor made from it would be a lower bound. This isn't the light of a transition within Ta's own d or f shells, which wasn't calculated. This hybrid's light wasn't checked against measurement.", "Another form of this crystal is 5 meV per atom lower, so this one may be unstable to a distortion that this supercell can't hold.", "The remaining notes are on the crystal's structure and ground state.", "At its size, the gap in r²SCAN is typically 20 to 40% too narrow, by our tests, and can be under half the real one."]}, "run_times": {"this_property": ["Our DFT code, r²SCAN DFPT permittivity and Born charges with their ground state (2 atoms, 7×7×7 k-mesh, 10×10×10 k-mesh for the density and further k-points of its own for the field's response): 20 s on 4 vCPUs (Intel Xeon Platinum 8488C).", "Our DFT code, RPA@r²SCAN dielectric matrix at one q-point with its ground state (2 atoms, 2×2×2 k-mesh, 383 empty bands, 150 eV screening cutoff): 2 s on 4 vCPUs (AMD EPYC).", "Our DFT code, DD-RSH-CAM single point (2 atoms, 7×7×7 k-mesh): 4 s on 16 vCPUs (AMD EPYC).", "Our DFT code, DD-RSH-CAM's screened stand-in single point with band energies (2 atoms, 7×7×7 k-mesh, bands at 3 k-points): 7 s on 16 vCPUs (AMD EPYC).", "Our DFT code, r²SCAN single point (2 atoms, 6×6×6 k-mesh): 2 s on 4 vCPUs (AMD EPYC 9R05).", "Our DFT code, HSE06 single point with band energies (2 atoms, 7×7×7 k-mesh, bands at 3 k-points): 6 s on 16 vCPUs (AMD EPYC).", "Our DFT code, r²SCAN single point with band energies (2 atoms, 432 k-points, bands at 4 k-points): 3 s on 4 vCPUs (Intel Xeon 6975P-C).", "Our DFT code, r²SCAN DFPT Γ-point phonons, permittivity and Born charges with their ground state (2 atoms, 7×7×7 k-mesh, 10×10×10 k-mesh for the density and further k-points of its own for the field's response): 12 s on 4 vCPUs (Intel Xeon 6975P-C).", "pydefect, finite-size charge corrections, 29 runs: 2 to 4 s each on 4 vCPUs (Intel Xeon), summing to 67 s.", "Our DFT code, DD-RSH-CAM single point of the perfect supercell for the step to the valence-band top (54 atoms, 1 k-point): 11 s on 16 vCPUs (Intel Xeon).", "Our DFT code, DD-RSH-CAM single point with band edges for the step to the valence-band top (2 atoms, 576 k-points): 10 s on 16 vCPUs (Intel Xeon).", "Its runs, timed or not, include those on the perfect crystal, and the semilocal search for the defect's structures."]}}